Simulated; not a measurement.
{"formula": "Ti3Ta2Mo", "space_group": "P-1", "property": "electric field gradients and quadrupole couplings", "method": {"name": "r²SCAN", "program": "dft", "known_error": "In our tests on 74 crystals, 83 quadrupole couplings of various elements lay typically 10% from the measured ones, and within 25% four times in five, though small ones can be far off."}, "notes": ["The gradients are for atoms at rest. Vzz is the tensor's principal value of largest size. A coupling is the size of eQVzz/h, for the isotope's tabulated quadrupole moment Q (Stone, IAEA, INDC(NDS)-0833, 2021). A site's number counts its element's sites in the structure's order.", "Spin–orbit coupling is left out, which can move the gradients at and beside Ta. In our tests it moved some heavy elements' by next to nothing, and Bi's in Bi₂Se₃ by over half."], "caution": "Some of these results are doubtful; see the notes after them.", "structure": {"cell": {"a": 5.332, "b": 5.35, "c": 7.371, "alpha": 98.9, "beta": 97.08, "gamma": 95.51}, "sites": [["Ti", "2i", 0.1013, 0.4613, 0.1962], ["Ti", "2i", 0.1552, 0.1031, 0.8808], ["Ti", "2i", 0.3772, 0.0467, 0.2695], ["Ta", "2i", 0.1321, 0.7904, 0.5347], ["Ta", "2i", 0.375, 0.3767, 0.6276], ["Mo", "2i", 0.38, 0.6906, 0.9557]], "relaxed_in": "r²SCAN", "starting_structure": "a calculated one from the Alexandria database"}, "values": {"sites": {"Ti1": {"Vzz_1e21_V_per_m2": -1.48, "asymmetry": 0.3, "Vzz_axis": "at 36° to its shortest bond (to Mo)", "isotope": "49Ti", "quadrupole_coupling_size_MHz": 8.82, "highest_NQR_line_MHz": 1.87}, "Ti2": {"Vzz_1e21_V_per_m2": -0.73, "asymmetry": 0.41, "Vzz_axis": "at 55° to its shortest bond (to Mo)", "isotope": "49Ti", "quadrupole_coupling_size_MHz": 4.38, "highest_NQR_line_MHz": 0.923}, "Ti3": {"Vzz_1e21_V_per_m2": -0.82, "asymmetry": 0.95, "Vzz_axis": "at 17° to its shortest bond (to Mo)", "isotope": "49Ti", "quadrupole_coupling_size_MHz": 4.93, "highest_NQR_line_MHz": 0.953}, "Ta1": {"Vzz_1e21_V_per_m2": 6.64, "asymmetry": 0.73, "isotope": "181Ta", "quadrupole_coupling_size_MHz": 509, "highest_NQR_line_MHz": 103}, "Ta2": {"Vzz_1e21_V_per_m2": -3.59, "asymmetry": 0.93, "isotope": "181Ta", "quadrupole_coupling_size_MHz": 275, "highest_NQR_line_MHz": 53.5}, "Mo": {"Vzz_1e21_V_per_m2": 2.44, "asymmetry": 0.16, "isotope": "95Mo", "quadrupole_coupling_size_MHz": 1.3, "highest_NQR_line_MHz": 0.387}}}, "ground_state": {"method": "r²SCAN", "program": "dft", "energy_above_hull_meV_per_atom": 78, "magnetic_order": "none"}, "notes_on_the_results": {"notes": ["At Ta1, Ta2 and Mo, a coarser mesh of k-points may change the gradient by up to a quarter, or by 0.04 × 10²¹ V/m² where it is small.", "Where the asymmetry is near 1, Vzz's sign and axis say little."]}, "run_times": {"this_property": ["r²SCAN single point with electric field gradients, 2 runs (12 atoms): 22 s (480 k-points) and 33 s (1,008 k-points) on 16 vCPUs (AMD EPYC)."]}}